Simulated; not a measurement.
{"formula": "SrMnAl9", "space_group": "P6_3/mmc", "property": "relaxed structure and formation energy", "method": {"name": "r²SCAN", "program": "dft", "known_error": "On magnetic metals in our tests, it missed measured formation enthalpies by 0.08 eV per atom and volumes by 2% on average. Its competing phases and elements may have used any of our builds. Put on one zero, their energies agreed within 0.13 meV per atom in nine of ten, but about one magnetic run in fifty ended in another state."}, "notes": ["A learned potential took the relaxation's first steps, and DFT finished it. No distortion of lower symmetry was looked for, except any that an order of spins or orbitals brings, so the crystal may be unstable against one.", "The hull is built from a list of measured and predicted phases of these elements, in the same method. Most of those were relaxed by a learned potential and then loosely by DFT, which in a few left the potential's cell as it was.", "In our tests the cohesive energies of 22 transition metals missed by 0.4 eV per atom on average, and a compound carries its elements' errors in proportion.", "The states at the Fermi level are averaged over about 0.1 eV.", "A label such as Al1 counts that element's sites, in the structure's order.", "Our list of phases has no other structure of this formula, so none was compared.", "r²SCAN can give a metal moments that are too large, or that the real one lacks, and can choose the wrong order."], "caution": "Some of these results are doubtful; see the notes after them.", "structure": {"cell": {"a": 7.443, "c": 8.356}, "sites": [["Sr", "2b", 0, 0, 0.25], ["Mn", "2c", "1/3", "2/3", 0.25], ["Al", "6h", 0.5283, 0.0566, 0.25], ["Al", "12k", 0.2099, 0.4198, 0.0207]], "relaxed_in": "r²SCAN", "before_relaxation": {"source": "a guess, made by putting other elements into a known structure and scaling its cell", "space_group": "P6_3/mmc", "cell": {"a": 7.581, "c": 7.979}, "sites": [["Sr", "2b", 0, 0, 0.25], ["Mn", "2c", "1/3", "2/3", 0.25], ["Al", "6h", 0.5234, 0.0468, 0.25], ["Al", "12k", 0.2086, 0.4172, 0.017]]}}, "values": {"formation_energy_eV_per_atom": -0.151, "energy_above_hull_meV_per_atom": 52, "cohesive_energy_eV_per_atom": 3.55, "band_gap_eV": 0.0, "states_at_fermi_level_per_eV_per_atom": 0.38, "unenhanced_sommerfeld_coefficient_mJ_per_K2_per_mol_of_atoms": 0.89, "density_g_per_cm3": 3.19, "volume_Å3_per_atom": 18.22, "magnetic_order": "antiferromagnetic", "kind_of_order_is_decided_in_this_method": true, "net_moment_μB_per_formula_unit": 0.0, "dimensions_of_bonding": 3, "is_polar": false, "nearest_neighbours_Å": {"Mn–Al": 2.49, "Sr–Al": 3.32}, "neighbours": {"Sr": "18 Al (6 at 3.32, 6 at 3.53 and 6 at 3.74 Å)", "Mn": "9 Al (6 at 2.49 and 3 at 2.51 Å) [tricapped trigonal prism]", "Al1": "1 Mn at 2.51 Å, 10 Al (4 at 2.83, 4 at 2.92 and 2 at 3.09 Å) and 2 Sr at 3.74 Å", "Al2": "1 Mn at 2.49 Å, 8 Al at 2.73 to 2.92 Å and 2 Sr at 3.32 and 3.53 Å"}, "lowest_mixture_of_other_formulas": [{"formula": "SrAl4", "space_group": "I4/mmm", "share_of_atoms": 0.455, "formation_energy_eV_per_atom": -0.26, "structure_is_from": "the Materials Project"}, {"formula": "Mn3Al10", "space_group": "P6_3/mmc", "share_of_atoms": 0.394, "formation_energy_eV_per_atom": -0.214, "structure_is_from": "the Materials Project"}, {"formula": "Al", "share_of_atoms": 0.151}], "energy_above_that_mixture_meV_per_atom": 52}, "notes_on_the_results": {"notes": ["The formation energy is relative to fcc Sr (ferromagnetic in r²SCAN, unlike the real metal; the moments lower that metal by about 8 meV per Sr atom), antiferromagnetic δ-Mn (lower in r²SCAN than its usual form) and fcc Al.", "In its magnetic order, a distortion shifts atoms by up to 0.07 Å, which is averaged out in the structure that is given."]}, "run_times": {"relaxation_and_ground_state": ["The learned potential PET-OMat, first guess at the structure, which DFT may not use (22 atoms): 8 s on 4 vCPUs (AMD EPYC).", "r²SCAN single point, 2 runs (22 atoms): 13 s (3×3×3 k-mesh, spin-polarised) and 13 s (5×5×5 k-mesh, light settings) on 4 vCPUs (AMD EPYC).", "r²SCAN single point, 19 runs (spin-polarised): from 8 s (22 atoms, 5×5×5 k-mesh, light settings) to 34 s (44 atoms, 108 k-points, light settings) on 16 vCPUs (AMD EPYC), summing to 5.3 min.", "r²SCAN relaxation, 6 runs (spin-polarised): from 9 s (22 atoms, 5×5×5 k-mesh, 5 steps) to 53 s (44 atoms, 75 k-points, 5 steps) on 16 vCPUs (AMD EPYC), summing to 2.6 min.", "r²SCAN single point with band energies (44 atoms, 144 k-points, bands at 50 k-points, spin-polarised): 58 s on 16 vCPUs (AMD EPYC).", "Together these used 2.4 vCPU-hours."]}}